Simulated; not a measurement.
{"formula": "ScIn2AlO6", "space_group": "R3", "property": "electronic permittivity and Born charges", "method": {"name": "HSE06 perturbation theory, with the ions held, on the structure from r²SCAN", "program": "dft", "known_error": "In our tests of HSE06 on 19 crystals without moments, the electronic permittivity was typically 2% from the measured one, and at worst 35% too low."}, "notes": ["The indices and the reflectance, at normal incidence, hold well below the gap and above the vibrations, and the polarisability is by Clausius and Mossotti's relation. A single permittivity is a mean over directions, and the single index and the reflectance follow from the mean electronic permittivity. The principal indices are listed lowest first, and the birefringence is their spread.", "Tensors have x along a and y in the plane of a and b, and a Born tensor is that of the atom at its site's listed position, with a row for each direction of the field. An element's sites are numbered in the structure's order.", "The structure's stability wasn't tested in HSE06.", "The remaining notes are on the crystal's structure and ground state.", "The gap in r²SCAN is typically 20 to 30% too narrow, by our tests."], "structure": {"cell": {"a": 5.272, "c": 13.995}, "sites": [["Sc", "3a", 0, 0, 0], ["In", "3a", 0, 0, 0.2148], ["In", "3a", 0, 0, 0.7201], ["Al", "3a", 0, 0, 0.5057], ["O", "9b", 0.0264, 0.7275, 0.5977], ["O", "9b", 0.0462, 0.3337, 0.1044]], "relaxed_in": "r²SCAN", "starting_structure": "a calculated one from the Alexandria database"}, "values": {"electronic_permittivity": 3.92, "refractive_index": 1.98, "principal_refractive_indices": [1.941, 2.0, 2.0], "birefringence": 0.059, "reflectance_below_the_gap": 0.108, "electronic_polarisability_Å3_per_formula_unit": 13.2, "electronic_permittivity_tensor": [[4.0, 0, 0], [0, 4.0, 0], [0, 0, 3.77]], "born_charges_e": [{"site": "Sc", "mean": 3.71, "tensor": [[3.82, -0.22, 0], [0.22, 3.82, 0], [0, 0, 3.5]]}, {"site": "In1", "mean": 3.37, "tensor": [[3.38, -0.09, 0], [0.09, 3.38, 0], [0, 0, 3.37]]}, {"site": "In2", "mean": 3.36, "tensor": [[3.43, 0.21, 0], [-0.21, 3.43, 0], [0, 0, 3.22]]}, {"site": "Al", "mean": 3.26, "tensor": [[3.27, 0.07, 0], [-0.07, 3.27, 0], [0, 0, 3.24]]}, {"site": "O1", "mean": -2.32, "tensor": [[-2.58, 0.14, -0.5], [0.13, -2.15, -0.15], [-0.59, -0.23, -2.21]]}, {"site": "O2", "mean": -2.25, "tensor": [[-2.15, 0.15, -0.24], [0.14, -2.38, -0.34], [-0.32, -0.33, -2.23]]}]}, "ground_state": {"method": "r²SCAN", "program": "dft", "energy_above_hull_meV_per_atom": 64, "magnetic_order": "none"}, "run_times": {"this_property": ["HSE06 single point (10 atoms, 3×3×3 k-mesh): 6 s on 16 vCPUs (Intel Xeon).", "HSE06 DFPT permittivity and Born charges with their ground state (10 atoms, 3×3×3 k-mesh, further k-points of its own for the field's response): 30 s on 16 vCPUs (Intel Xeon).", "Together these used 9.6 vCPU-minutes."]}}